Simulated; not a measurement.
{"formula": "Li3Sc3USe8", "space_group": "R-3m", "property": "refractive index and optical absorption", "method": {"name": "r²SCAN by independent particles, moved to HSE06's gap, without excitons, local fields, phonons or spin–orbit coupling", "program": "dft", "known_error": "We have no test on magnets, and in our tests on 54 other crystals with direct gaps over 1.2 eV, it missed the refractive index measured below the gap by 3% on average."}, "notes": ["Spin–orbit coupling, which is left out, splits a partly filled f shell, and may change the gap and this spectrum markedly.", "The onsets share the error of HSE06's gap. We have no test on such magnets, and in our tests on four magnetic dioxides of actinides HSE06 missed the measured gap by 0.3 eV on average.", "The remaining notes are on the crystal's structure and ground state.", "A partly filled 5f shell has several states in r²SCAN, and a calculation can end in one that is up to 0.1 eV per atom above the lowest, with another gap and another ranking of the magnetic orders.", "The ground state's moments on uranium are the spins alone, without the orbital moments that spin–orbit coupling brings. The real moments on uranium, and their order, may be quite different, or they may vanish.", "r²SCAN puts the filled 5f levels of uranium too high and the empty ones too low, so the real gap may be much wider than r²SCAN's.", "r²SCAN can choose the wrong magnetic order, or give one to a crystal that really has none."], "caution": "Some of these results are doubtful; see the notes after them.", "values": {"refractive_index_at_long_wavelengths": 2.57, "electronic_permittivity": 6.62, "refractive_index_at_589_nm": 2.37, "refractive_index_at_589_nm_by_polarisation": {"across c": 2.21, "along c": 2.51}, "birefringence_at_long_wavelengths": 0.308, "birefringence_at_589_nm": 1.211, "abbe_number": null, "onset_of_direct_absorption_at_1_per_μm_eV": 1.84, "onset_above_band_gap_eV": 0.01, "onset_of_direct_absorption_at_10_per_μm_eV": 2.04, "direct_absorption_at_589_nm_per_μm": 14, "efficiency_of_an_ideal_solar_cell_0.5_μm_thick_by_direct_absorption_percent": 25.5}, "structure": {"cell": {"a": 7.846, "c": 19.266}, "sites": [["Li", "9d", 0.5, 0, 0.5], ["Sc", "9e", 0.5, 0, 0], ["U", "3a", 0, 0, 0], ["Se", "6c", 0, 0, 0.2533], ["Se", "18h", 0.1607, 0.8393, 0.5857]], "relaxed_in": "r²SCAN", "starting_structure": "a calculated one from the Alexandria database"}, "ground_state": {"method": "r²SCAN", "program": "dft", "energy_above_hull_meV_per_atom": 29, "magnetic_order": "antiferromagnetic", "kind_of_order_is_decided_in_this_method": false}, "notes_on_the_results": {"notes": ["Every transition is moved up by 1.25 eV, which makes the least direct gap 1.83 eV, as in HSE06. That is also its band gap.", "The transition across r²SCAN's least direct gap is forbidden or nearly so: its Kane energy 2|p|²/m is under 0.01 eV. The first transition at that point whose mean Kane energy is 1 eV or more lies 2.35 eV higher.", "Some polarisation reaches 1 per μm at 1.83 eV, and at 2.74 eV all of them do, a spread of 0.91 eV. By axis, it is first reached at 1.83 eV across c and 2.50 eV along c.", "Up to 9 eV, the mean ε₂, smoothed by 0.1 eV, has peaks of 2.3 at 2.1 eV, 1.5 at 2.8 eV, 10 at 4.2 eV and 8.4 at 6.0 eV.", "Light of 589 nm lies above the direct gap, so the index there is the real part of a complex one, which we haven't tested and which can change fast with the wavelength. The mean index doesn't rise from 656 nm to 486, where it is 3.01 and 2.77, so it has no Abbe number.", "The mean indices, the absorption, its onsets and the efficiency are from n and k averaged over the three principal polarisations, whose permittivities are the eigenvalues of the complex tensor. The electronic permittivity is the mean of those eigenvalues in the static limit, and so needn't be the mean index squared. At 589 nm the three polarisations have indices of 1.70, 2.51 and 2.91, and coefficients 4πk/λ of 36, 0.13 and 5.8 per μm. The calculated state has less symmetry than the space group, so the principal polarisations aren't those that the space group singles out, and this spectrum is that of one domain. A figure across c is from ε averaged over that plane. The onsets that are given for single polarisations are for linear ones, which needn't be these. Where the polarisations differ much, a real film or powder can be far from their mean, depending on its grains' size and orientation. Strong transitions at lower photon energies push at least one polarisation's ε₁ near or below zero there. Local fields and those transitions' lifetimes would move and weaken that resonance, so the values at this wavelength are only rough.", "Sunlight (AM1.5G) offers 18.9 mA/cm² above the band gap of 1.83 eV, of which a film 500 nm thick on a mirror, with no reflection at its front, absorbs 18.1. With only the radiative loss of a perfect absorber with that gap, a film's efficiency would be 25.5%. That is as uncertain as the absorption near the edge.", "The shift exceeds the gap that it corrects, so the strength of the absorption near the edge is uncertain. Where that absorption is strong, the index is uncertain too, even at long wavelengths. In a magnet one shift for all transitions is crude, and those within an ion's own shell, which colour many such crystals, are missing. Its magnetic order, with its orbitals, has less symmetry than the given structure, and so adds to any difference between polarisations. Domains, or warmth, would average that part out. With uranium, spin–orbit coupling could lower the edge by anything from almost nothing to about 1.2 eV, and no value from this spectrum is corrected for that. If p, d or f levels of uranium form a band edge, spin–orbit coupling mixes them, which can brighten a weak or forbidden transition, though not one that parity forbids, and can shrink the spread between polarisations. r²SCAN misplaces the f levels of uranium, so the transitions from or to them are unreliable.", "The order of its spins splits polarisations that the given structure makes alike, so the spread of the onsets is unsure, and the birefringence may owe something to that order.", "The remaining notes are on the crystal's structure and ground state.", "The magnetic order is undecided, since the lowest states are too close to rank with confidence.", "A distortion to a lower symmetry strains the crystal by up to 0.3%, which is averaged out in the structure that is given.", "The ground state's band edges weren't searched for again with spin–orbit coupling, so its gap with that may be too wide."]}, "run_times": {"this_property": ["HSE06 single point with band energies, 2 runs (30 atoms, 15 k-points, bands at 5 k-points, spin-polarised): 35 to 92 min each on 32 vCPUs (Intel Xeon).", "PBEsol+U single point, 2 runs (30 atoms, 4 k-points, spin-polarised): 28 s to 5.6 min each on 4 vCPUs (Intel Xeon).", "PBEsol+U search for the lowest filling of the orbitals (30 atoms, 4 k-points, spin-polarised, light settings): 7.0 min on 4 vCPUs (Intel Xeon).", "r²SCAN single point with independent-particle optics, with its SCF unconverged (30 atoms, 64 k-points, 181 empty bands, spin-polarised): 6.0 min on 16 vCPUs (Intel Xeon).", "r²SCAN single point with independent-particle optics (30 atoms, 64 k-points, 181 empty bands, k·p interpolation between the k-points, spin-polarised): 77 min on 32 vCPUs (Intel Xeon).", "r²SCAN single point with independent-particle optics (30 atoms, 64 k-points, 1 k-point for the optics, 98 empty bands, spin-polarised): 19 min on 16 vCPUs (Intel Xeon).", "Together these used 117 vCPU-hours."]}}